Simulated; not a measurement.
{"material": "amorphous Lu₀.₇Ba₀.₃O₁.₃₅ on 4H-SiC", "family": "amorphous insulators on GaN and silicon carbide", "design": {"channel": "4H-SiC", "host": "Lu", "guest": "Ba", "share": 0.3, "nitrogen": 0}, "what": "one periodic stack of amorphous Lu₀.₇Ba₀.₃O₁.₃₅ and 4H-SiC(0001), with two interfaces", "formula": "Ba12Lu28C120H24O66Si120", "method": "Quenched from the melt with the learned potential PET-MAD, and partly relaxed in r²SCAN with the channel's inner planes held. The barriers use this stack's line-up, HSE06 edges for the channel, and dielectric-dependent PBE0 edges for the vibrating glass. The channel is two mirrored halves, whose backs are capped with hydrogen and face each other across a gap.", "check_against_measurements": {"summary": "Barriers for holes were compared with 18 photoemission values from three groups, mostly of simple oxides on GaN. A change of insulator within one group's values was 0.63 eV off, against 1.03 eV for predicting no change, but among the metal oxides alone it was hardly better than predicting no change. Barriers for electrons failed the same check (1.6 eV off, no better than no change), and oxynitrides, the interface's own dipole and the other properties are unchecked.", "properties": {"barrier for holes": {"bar": "missed, with an error in a change of 0.63 eV, where 0.5 was allowed and predicting no change gives 1.03", "least_change_taken_as_resolved": "0.65 eV"}}, "failed": {"barrier for electrons": "an error in a change of 1.63 eV, against a bar of 0.50 and 1.60 for predicting no change"}}, "known_limit": "Against 12 measured cases on GaN and SiC, ten of this method's conduction edges were within about 0.8 eV, as often high as low. MgO's was about 3 eV too low, and that of an oxide of Al and Ti 1.5 eV too high. So a change in the barrier for electrons between insulators was no better than predicting none.", "caveats": ["By our own rule, a cell is partly crystallised if its cations' strongest Bragg peak is over half a perfect crystal's. Glassy ones have 0.15 to 0.4 of it, and some lie between.", "The hybrid's gaps of these glasses can miss those of real films by about 2 eV either way. Silica's is 9.9 eV against a measured 8.9 (Afanas'ev and Stesmans, 2000), and MgO's barriers on GaN are 2.3 eV for holes and 0.1 for electrons, against a measured 1.2 and 2.8 (Supardan and colleagues, 2019)."], "quench_ps": 13.8, "partly_crystallised": false, "strongest_bragg_peak_of_the_cations": 0.226, "barriers_ev": {"electrons": -0.196, "holes": 2.361}, "r2scan_gap_at_one_k_point_ev": 1.676, "largest_force_left_ev_angstrom": 0.062, "structure_from_learned_potential": {"lattice_angstrom": [[9.228, 5.328, 0.0], [-9.228, 5.328, 0.0], [0.0, 0.0, 48.155]], "sites_fractional": [["Si", 0.0064, 0.5027, 0.5693], ["Si", 0.1697, 0.8401, 0.5716], ["Si", 0.9972, 0.0003, 0.5703], ["Si", 0.1667, 0.3325, 0.5706], ["Si", 0.3349, 0.6692, 0.568], ["Si", 0.3354, 0.1722, 0.5687], ["Si", 0.501, 0.5082, 0.5685], ["Si", 0.6724, 0.8356, 0.5684], ["Si", 0.4992, 0.9972, 0.5697], ["Si", 0.6615, 0.3328, 0.5686], ["Si", 0.8362, 0.6659, 0.5673], ["Si", 0.8278, 0.1699, 0.5713], ["C", 0.1682, 0.6721, 0.5566], ["C", 0.3353, 0.0032, 0.5568], ["C", 0.165, 0.1663, 0.5568], ["C", 0.3308, 0.5, 0.5558], ["C", 0.5032, 0.834, 0.5558], ["C", 0.5003, 0.3389, 0.5557], ["C", 0.6702, 0.6691, 0.5551], ["C", 0.8348, 0.0057, 0.5567], ["C", 0.6627, 0.1668, 0.5564], ["C", 0.8347, 0.4968, 0.5564], ["C", 0.0019, 0.8363, 0.5565], ["C", 1.0, 0.3332, 0.5572], ["Si", 0.1666, 0.6679, 0.5171], ["Si", 0.3335, 0.0003, 0.5173], ["Si", 0.1659, 0.1664, 0.5172], ["Si", 0.3324, 0.4995, 0.5168], ["Si", 0.5007, 0.8336, 0.5167], ["Si", 0.5, 0.3342, 0.5166], ["Si", 0.6671, 0.6671, 0.5164], ["Si", 0.8339, 0.0015, 0.5172], ["Si", 0.6659, 0.1665, 0.5171], ["Si", 0.8336, 0.4988, 0.5168], ["Si", 0.0009, 0.8345, 0.5171], ["Si", 0.9999, 0.333, 0.5175], ["C", 0.1667, 0.5, 0.5038], ["C", 0.3333, 0.8333, 0.5038], ["C", 0.1667, 1.0, 0.5038], ["C", 0.3333, 0.3333, 0.5038], ["C", 0.5, 0.6667, 0.5038], ["C", 0.5, 0.1667, 0.5038], ["C", 0.6667, 0.5, 0.5038], ["C", 0.8333, 0.8333, 0.5038], ["C", 0.6667, 1.0, 0.5038], ["C", 0.8333, 0.3333, 0.5038], ["C", 0.0, 0.6667, 0.5038], ["C", 0.0, 0.1667, 0.5038], ["Si", 0.1667, 0.5, 0.4645], ["Si", 0.3333, 0.8333, 0.4645], ["Si", 0.1667, 1.0, 0.4645], ["Si", 0.3333, 0.3333, 0.4645], ["Si", 0.5, 0.6667, 0.4645], ["Si", 0.5, 0.1667, 0.4645], ["Si", 0.6667, 0.5, 0.4645], ["Si", 0.8333, 0.8333, 0.4645], ["Si", 0.6667, 1.0, 0.4645], ["Si", 0.8333, 0.3333, 0.4645], ["Si", 0.0, 0.6667, 0.4645], ["Si", 0.0, 0.1667, 0.4645], ["C", 0.1667, 0.6667, 0.4514], ["C", 0.3333, 0.0, 0.4514], ["C", 0.1667, 0.1667, 0.4514], ["C", 0.3333, 0.5, 0.4514], ["C", 0.5, 0.8333, 0.4514], ["C", 0.5, 0.3333, 0.4514], ["C", 0.6667, 0.6667, 0.4514], ["C", 0.8333, 0.0, 0.4514], ["C", 0.6667, 0.1667, 0.4514], ["C", 0.8333, 0.5, 0.4514], ["C", 0.0, 0.8333, 0.4514], ["C", 0.0, 0.3333, 0.4514], ["Si", 0.1667, 0.6667, 0.4122], ["Si", 0.3333, 0.0, 0.4122], ["Si", 0.1667, 0.1667, 0.4122], ["Si", 0.3333, 0.5, 0.4122], ["Si", 0.5, 0.8333, 0.4122], ["Si", 0.5, 0.3333, 0.4122], ["Si", 0.6667, 0.6667, 0.4122], ["Si", 0.8333, 0.0, 0.4122], ["Si", 0.6667, 0.1667, 0.4122], ["Si", 0.8333, 0.5, 0.4122], ["Si", 0.0, 0.8333, 0.4122], ["Si", 0.0, 0.3333, 0.4122], ["C", 1.0, 0.5, 0.3993], ["C", 0.1667, 0.8333, 0.3993], ["C", 0.0, 0.0, 0.3993], ["C", 0.1667, 0.3333, 0.3993], ["C", 0.3333, 0.6667, 0.3993], ["C", 0.3333, 0.1667, 0.3993], ["C", 0.5, 0.5, 0.3993], ["C", 0.6667, 0.8333, 0.3993], ["C", 0.5, 1.0, 0.3993], ["C", 0.6667, 0.3333, 0.3993], ["C", 0.8333, 0.6667, 0.3993], ["C", 0.8333, 0.1667, 0.3993], ["Si", 1.0, 0.5, 0.3599], ["Si", 0.1667, 0.8333, 0.3599], ["Si", 0.0, 0.0, 0.3599], ["Si", 0.1667, 0.3333, 0.3599], ["Si", 0.3333, 0.6667, 0.3599], ["Si", 0.3333, 0.1667, 0.3599], ["Si", 0.5, 0.5, 0.3599], ["Si", 0.6667, 0.8333, 0.3599], ["Si", 0.5, 1.0, 0.3599], ["Si", 0.6667, 0.3333, 0.3599], ["Si", 0.8333, 0.6667, 0.3599], ["Si", 0.8333, 0.1667, 0.3599], ["C", 0.1667, 0.6667, 0.3468], ["C", 0.3333, 0.0, 0.3468], ["C", 0.1667, 0.1667, 0.3468], ["C", 0.3333, 0.5, 0.3468], ["C", 0.5, 0.8333, 0.3468], ["C", 0.5, 0.3333, 0.3468], ["C", 0.6667, 0.6667, 0.3468], ["C", 0.8333, 0.0, 0.3468], ["C", 0.6667, 0.1667, 0.3468], ["C", 0.8333, 0.5, 0.3468], ["C", 0.0, 0.8333, 0.3468], ["C", 0.0, 0.3333, 0.3468], ["H", 0.1667, 0.6667, 0.3246], ["H", 0.3333, 0.0, 0.3246], ["H", 0.1667, 0.1667, 0.3246], ["H", 0.3333, 0.5, 0.3246], ["H", 0.5, 0.8333, 0.3246], ["H", 0.5, 0.3333, 0.3246], ["H", 0.6667, 0.6667, 0.3246], ["H", 0.8333, 0.0, 0.3246], ["H", 0.6667, 0.1667, 0.3246], ["H", 0.8333, 0.5, 0.3246], ["H", 0.0, 0.8333, 0.3246], ["H", 0.0, 0.3333, 0.3246], ["Si", 0.9936, 0.4991, 0.9992], ["Si", 0.1661, 0.8343, 0.0082], ["Si", 0.9977, 0.0075, 0.9989], ["Si", 0.1646, 0.3371, 0.9977], ["Si", 0.3352, 0.6686, 0.9991], ["Si", 0.324, 0.1592, 0.9991], ["Si", 0.4978, 0.5016, 0.0001], ["Si", 0.6678, 0.8384, 0.9994], ["Si", 0.5004, 0.0005, 0.9982], ["Si", 0.6636, 0.3341, 0.9994], ["Si", 0.835, 0.6708, 0.9994], ["Si", 0.8316, 0.171, 0.9999], ["C", 0.1645, 0.6654, 0.0126], ["C", 0.3344, 0.9998, 0.0136], ["C", 0.1645, 0.1703, 0.0124], ["C", 0.3308, 0.501, 0.0128], ["C", 0.499, 0.8351, 0.0127], ["C", 0.4944, 0.3304, 0.0119], ["C", 0.6675, 0.6692, 0.0126], ["C", 0.8327, 0.004, 0.0131], ["C", 0.6637, 0.1679, 0.0129], ["C", 0.8303, 0.5017, 0.0129], ["C", 0.0006, 0.8392, 0.0129], ["C", 0.9995, 0.3365, 0.0127], ["Si", 0.1665, 0.6653, 0.0528], ["Si", 0.3348, 0.001, 0.0531], ["Si", 0.1663, 0.1683, 0.0517], ["Si", 0.3329, 0.4998, 0.0519], ["Si", 0.5003, 0.8338, 0.0518], ["Si", 0.4988, 0.3329, 0.0517], ["Si", 0.6665, 0.6668, 0.0519], ["Si", 0.8333, 0.0011, 0.0521], ["Si", 0.6663, 0.1667, 0.0519], ["Si", 0.8321, 0.4995, 0.052], ["Si", 0.9992, 0.8346, 0.053], ["Si", 0.9999, 0.3336, 0.0519], ["C", 0.1667, 0.5, 0.0652], ["C", 0.3333, 0.8333, 0.0652], ["C", 0.1667, 1.0, 0.0652], ["C", 0.3333, 0.3333, 0.0652], ["C", 0.5, 0.6667, 0.0652], ["C", 0.5, 0.1667, 0.0652], ["C", 0.6667, 0.5, 0.0652], ["C", 0.8333, 0.8333, 0.0652], ["C", 0.6667, 1.0, 0.0652], ["C", 0.8333, 0.3333, 0.0652], ["C", 0.0, 0.6667, 0.0652], ["C", 0.0, 0.1667, 0.0652], ["Si", 0.1667, 0.5, 0.1046], ["Si", 0.3333, 0.8333, 0.1046], ["Si", 0.1667, 1.0, 0.1046], ["Si", 0.3333, 0.3333, 0.1046], ["Si", 0.5, 0.6667, 0.1046], ["Si", 0.5, 0.1667, 0.1046], ["Si", 0.6667, 0.5, 0.1046], ["Si", 0.8333, 0.8333, 0.1046], ["Si", 0.6667, 1.0, 0.1046], ["Si", 0.8333, 0.3333, 0.1046], ["Si", 0.0, 0.6667, 0.1046], ["Si", 0.0, 0.1667, 0.1046], ["C", 0.1667, 0.6667, 0.1177], ["C", 0.3333, 0.0, 0.1177], ["C", 0.1667, 0.1667, 0.1177], ["C", 0.3333, 0.5, 0.1177], ["C", 0.5, 0.8333, 0.1177], ["C", 0.5, 0.3333, 0.1177], ["C", 0.6667, 0.6667, 0.1177], ["C", 0.8333, 0.0, 0.1177], ["C", 0.6667, 0.1667, 0.1177], ["C", 0.8333, 0.5, 0.1177], ["C", 0.0, 0.8333, 0.1177], ["C", 0.0, 0.3333, 0.1177], ["Si", 0.1667, 0.6667, 0.1569], ["Si", 0.3333, 0.0, 0.1569], ["Si", 0.1667, 0.1667, 0.1569], ["Si", 0.3333, 0.5, 0.1569], ["Si", 0.5, 0.8333, 0.1569], ["Si", 0.5, 0.3333, 0.1569], ["Si", 0.6667, 0.6667, 0.1569], ["Si", 0.8333, 0.0, 0.1569], ["Si", 0.6667, 0.1667, 0.1569], ["Si", 0.8333, 0.5, 0.1569], ["Si", 0.0, 0.8333, 0.1569], ["Si", 0.0, 0.3333, 0.1569], ["C", 1.0, 0.5, 0.1698], ["C", 0.1667, 0.8333, 0.1698], ["C", 0.0, 0.0, 0.1698], ["C", 0.1667, 0.3333, 0.1698], ["C", 0.3333, 0.6667, 0.1698], ["C", 0.3333, 0.1667, 0.1698], ["C", 0.5, 0.5, 0.1698], ["C", 0.6667, 0.8333, 0.1698], ["C", 0.5, 1.0, 0.1698], ["C", 0.6667, 0.3333, 0.1698], ["C", 0.8333, 0.6667, 0.1698], ["C", 0.8333, 0.1667, 0.1698], ["Si", 1.0, 0.5, 0.2091], ["Si", 0.1667, 0.8333, 0.2091], ["Si", 0.0, 0.0, 0.2091], ["Si", 0.1667, 0.3333, 0.2091], ["Si", 0.3333, 0.6667, 0.2091], ["Si", 0.3333, 0.1667, 0.2091], ["Si", 0.5, 0.5, 0.2091], ["Si", 0.6667, 0.8333, 0.2091], ["Si", 0.5, 1.0, 0.2091], ["Si", 0.6667, 0.3333, 0.2091], ["Si", 0.8333, 0.6667, 0.2091], ["Si", 0.8333, 0.1667, 0.2091], ["C", 0.1667, 0.6667, 0.2222], ["C", 0.3333, 0.0, 0.2222], ["C", 0.1667, 0.1667, 0.2222], ["C", 0.3333, 0.5, 0.2222], ["C", 0.5, 0.8333, 0.2222], ["C", 0.5, 0.3333, 0.2222], ["C", 0.6667, 0.6667, 0.2222], ["C", 0.8333, 0.0, 0.2222], ["C", 0.6667, 0.1667, 0.2222], ["C", 0.8333, 0.5, 0.2222], ["C", 0.0, 0.8333, 0.2222], ["C", 0.0, 0.3333, 0.2222], ["H", 0.1667, 0.6667, 0.2445], ["H", 0.3333, 0.0, 0.2445], ["H", 0.1667, 0.1667, 0.2445], ["H", 0.3333, 0.5, 0.2445], ["H", 0.5, 0.8333, 0.2445], ["H", 0.5, 0.3333, 0.2445], ["H", 0.6667, 0.6667, 0.2445], ["H", 0.8333, 0.0, 0.2445], ["H", 0.6667, 0.1667, 0.2445], ["H", 0.8333, 0.5, 0.2445], ["H", 0.0, 0.8333, 0.2445], ["H", 0.0, 0.3333, 0.2445], ["Lu", 0.1567, 0.5343, 0.9347], ["Ba", 0.9088, 0.4173, 0.8702], ["O", 0.9539, 0.4099, 0.8089], ["Ba", 0.4064, 0.3018, 0.932], ["O", 0.99, 0.9925, 0.605], ["O", 0.4939, 0.5057, 0.9664], ["O", 0.1554, 0.3391, 0.9635], ["Ba", 0.791, 0.7615, 0.7526], ["O", 0.0316, 0.227, 0.7844], ["O", 0.6748, 0.3359, 0.9086], ["Lu", 0.1913, 0.5075, 0.6292], ["O", 0.4322, 0.8522, 0.847], ["O", 0.3515, 0.6659, 0.6577], ["O", 0.668, 0.8455, 0.9661], ["O", 0.3765, 0.3213, 0.875], ["O", 0.648, 0.3334, 0.6037], ["O", 0.338, 0.6734, 0.602], ["Lu", 0.5962, 0.486, 0.8804], ["O", 0.6981, 0.4682, 0.845], ["Lu", 0.1744, 0.0321, 0.6296], ["Ba", 0.9869, 0.2249, 0.7329], ["Ba", 0.4951, 0.2618, 0.8231], ["O", 0.8408, 0.6531, 0.6009], ["O", 0.0397, 0.9583, 0.7446], ["O", 0.237, 0.692, 0.7189], ["Lu", 0.0041, 0.9337, 0.6945], ["O", 0.0788, 0.3521, 0.9069], ["Lu", 0.5646, 0.1261, 0.7558], ["Lu", 0.2849, 0.5232, 0.6932], ["O", 0.2177, 0.4751, 0.8476], ["Ba", 0.9333, 0.1732, 0.6487], ["Ba", 0.7862, 0.9399, 0.8742], ["O", 0.8078, 0.1762, 0.6046], ["O", 0.7784, 0.3152, 0.6562], ["O", 0.8309, 0.1805, 0.9661], ["Lu", 0.4109, 0.7541, 0.7465], ["Ba", 0.8426, 0.4648, 0.7026], ["O", 0.4156, 0.1612, 0.6539], ["O", 0.6573, 0.4954, 0.777], ["O", 0.2688, 0.3525, 0.7232], ["O", 0.5155, 0.6783, 0.7156], ["O", 0.3321, 0.6643, 0.9655], ["Lu", 0.6153, 0.5859, 0.6865], ["Lu", 0.5187, 0.8075, 0.6293], ["O", 0.6723, 0.6067, 0.9181], ["O", 0.3419, 0.372, 0.7954], ["Lu", 0.5956, 0.1483, 0.6349], ["O", 0.0209, 0.5092, 0.6042], ["O", 0.3635, 0.6417, 0.9115], ["Lu", 0.9755, 0.1591, 0.9353], ["Lu", 0.5367, 0.6806, 0.9399], ["O", 0.7724, 0.0836, 0.9123], ["Lu", 0.4517, 0.3917, 0.7526], ["O", 0.5003, 0.0094, 0.9647], ["O", 0.7852, 0.3067, 0.7477], ["O", 0.3548, 0.9016, 0.7684], ["Lu", 0.15, 0.2693, 0.8744], ["Lu", 0.377, 0.6624, 0.8686], ["Lu", 0.4783, 0.376, 0.631], ["O", 0.6666, 0.3374, 0.9652], ["Ba", 0.2644, 0.8424, 0.668], ["O", 0.5019, 0.5263, 0.6019], ["Lu", 0.8498, 0.1648, 0.8096], ["O", 0.956, 0.1736, 0.8475], ["O", 0.0101, 0.8413, 0.6546], ["O", 0.8608, 0.6888, 0.9662], ["O", 0.6866, 0.8334, 0.6023], ["Lu", 0.4932, 0.8934, 0.8069], ["Lu", 0.8448, 0.4676, 0.7787], ["O", 0.0115, 0.6037, 0.9132], ["O", 0.9768, 0.6587, 0.7581], ["O", 0.2996, 0.1204, 0.9664], ["O", 0.5569, 0.3928, 0.7123], ["Lu", 0.6393, 0.9025, 0.6944], ["O", 0.9929, 0.0111, 0.9653], ["O", 0.0897, 0.4297, 0.6703], ["O", 0.5003, 0.9811, 0.6038], ["O", 0.5861, 0.9607, 0.7339], ["O", 0.1776, 0.8599, 0.6052], ["O", 0.2287, 0.9816, 0.7055], ["O", 0.8299, 0.7095, 0.7048], ["Lu", 0.1675, 0.8415, 0.7419], ["O", 0.4044, 0.186, 0.7617], ["O", 0.7078, 0.9222, 0.8083], ["O", 0.6993, 0.5402, 0.6494], ["Ba", 0.1602, 0.0925, 0.7879], ["O", 0.1677, 0.3331, 0.605], ["Lu", 0.3371, 0.2242, 0.6918], ["Lu", 0.8111, 0.521, 0.9368], ["Ba", 0.5983, 0.6348, 0.8142], ["O", 0.6643, 0.781, 0.66], ["O", 0.9916, 0.5058, 0.9656], ["Lu", 0.192, 0.4493, 0.8043], ["O", 0.0606, 0.0766, 0.9029], ["O", 0.6224, 0.1322, 0.7987], ["O", 0.8612, 0.0234, 0.6984], ["O", 0.341, 0.1895, 0.6025], ["O", 0.3845, 0.664, 0.7878], ["O", 0.563, 0.9749, 0.6609], ["O", 0.1386, 0.1284, 0.6678], ["Ba", 0.0916, 0.8884, 0.9349], ["Lu", 0.8161, 0.7788, 0.6309], ["O", 0.3977, 0.4291, 0.6677], ["Lu", 0.8346, 0.4795, 0.6266], ["Lu", 0.6641, 0.1579, 0.938], ["O", 0.571, 0.6611, 0.8644]]}, "structure_after_r2scan": {"lattice_angstrom": [[9.228, 5.328, 0.0], [-9.228, 5.328, 0.0], [0.0, 0.0, 48.155]], "sites_fractional": [["Si", 0.0071, 0.5006, 0.569], ["Si", 0.1697, 0.8372, 0.5713], ["Si", 0.9974, 0.9977, 0.5702], ["Si", 0.1662, 0.3294, 0.5702], ["Si", 0.3345, 0.6665, 0.5679], ["Si", 0.3352, 0.1695, 0.5685], ["Si", 0.5004, 0.5055, 0.5686], ["Si", 0.6737, 0.833, 0.5683], ["Si", 0.4994, 0.9936, 0.5696], ["Si", 0.6609, 0.3292, 0.5683], ["Si", 0.8357, 0.6623, 0.5672], ["Si", 0.8283, 0.1674, 0.5711], ["C", 0.1685, 0.6701, 0.5564], ["C", 0.3357, 0.0009, 0.5568], ["C", 0.165, 0.1636, 0.5567], ["C", 0.3307, 0.4978, 0.5558], ["C", 0.5036, 0.831, 0.5559], ["C", 0.5001, 0.3367, 0.5558], ["C", 0.67, 0.6662, 0.5552], ["C", 0.8352, 0.0036, 0.5568], ["C", 0.6628, 0.164, 0.5564], ["C", 0.8346, 0.4939, 0.5562], ["C", 0.0013, 0.8334, 0.5566], ["C", 0.0, 0.331, 0.557], ["Si", 0.1668, 0.6676, 0.5171], ["Si", 0.3337, 0.9999, 0.5173], ["Si", 0.1657, 0.1658, 0.5172], ["Si", 0.3324, 0.4991, 0.5168], ["Si", 0.5008, 0.833, 0.5168], ["Si", 0.5, 0.3339, 0.5167], ["Si", 0.667, 0.6666, 0.5164], ["Si", 0.8341, 0.0011, 0.5173], ["Si", 0.6657, 0.1659, 0.5171], ["Si", 0.8336, 0.4982, 0.5168], ["Si", 0.0008, 0.834, 0.5172], ["Si", 0.9999, 0.3325, 0.5174], ["C", 0.1667, 0.5, 0.5038], ["C", 0.3333, 0.8333, 0.5038], ["C", 0.1667, 1.0, 0.5038], ["C", 0.3333, 0.3333, 0.5038], ["C", 0.5, 0.6667, 0.5038], ["C", 0.5, 0.1667, 0.5038], ["C", 0.6667, 0.5, 0.5038], ["C", 0.8333, 0.8333, 0.5038], ["C", 0.6667, 1.0, 0.5038], ["C", 0.8333, 0.3333, 0.5038], ["C", 0.0, 0.6667, 0.5038], ["C", 0.0, 0.1667, 0.5038], ["Si", 0.1667, 0.5, 0.4645], ["Si", 0.3333, 0.8333, 0.4645], ["Si", 0.1667, 1.0, 0.4645], ["Si", 0.3333, 0.3333, 0.4645], ["Si", 0.5, 0.6667, 0.4645], ["Si", 0.5, 0.1667, 0.4645], ["Si", 0.6667, 0.5, 0.4645], ["Si", 0.8333, 0.8333, 0.4645], ["Si", 0.6667, 1.0, 0.4645], ["Si", 0.8333, 0.3333, 0.4645], ["Si", 0.0, 0.6667, 0.4645], ["Si", 0.0, 0.1667, 0.4645], ["C", 0.1667, 0.6667, 0.4514], ["C", 0.3333, 0.0, 0.4514], ["C", 0.1667, 0.1667, 0.4514], ["C", 0.3333, 0.5, 0.4514], ["C", 0.5, 0.8333, 0.4514], ["C", 0.5, 0.3333, 0.4514], ["C", 0.6667, 0.6667, 0.4514], ["C", 0.8333, 0.0, 0.4514], ["C", 0.6667, 0.1667, 0.4514], ["C", 0.8333, 0.5, 0.4514], ["C", 0.0, 0.8333, 0.4514], ["C", 0.0, 0.3333, 0.4514], ["Si", 0.1667, 0.6667, 0.4122], ["Si", 0.3333, 0.0, 0.4122], ["Si", 0.1667, 0.1667, 0.4122], ["Si", 0.3333, 0.5, 0.4122], ["Si", 0.5, 0.8333, 0.4122], ["Si", 0.5, 0.3333, 0.4122], ["Si", 0.6667, 0.6667, 0.4122], ["Si", 0.8333, 0.0, 0.4122], ["Si", 0.6667, 0.1667, 0.4122], ["Si", 0.8333, 0.5, 0.4122], ["Si", 0.0, 0.8333, 0.4122], ["Si", 0.0, 0.3333, 0.4122], ["C", 1.0, 0.5, 0.3993], ["C", 0.1667, 0.8333, 0.3993], ["C", 0.0, 0.0, 0.3993], ["C", 0.1667, 0.3333, 0.3993], ["C", 0.3333, 0.6667, 0.3993], ["C", 0.3333, 0.1667, 0.3993], ["C", 0.5, 0.5, 0.3993], ["C", 0.6667, 0.8333, 0.3993], ["C", 0.5, 1.0, 0.3993], ["C", 0.6667, 0.3333, 0.3993], ["C", 0.8333, 0.6667, 0.3993], ["C", 0.8333, 0.1667, 0.3993], ["Si", 1.0, 0.5, 0.3599], ["Si", 0.1667, 0.8333, 0.3599], ["Si", 0.0, 0.0, 0.3599], ["Si", 0.1667, 0.3333, 0.3599], ["Si", 0.3333, 0.6667, 0.3599], ["Si", 0.3333, 0.1667, 0.3599], ["Si", 0.5, 0.5, 0.3599], ["Si", 0.6667, 0.8333, 0.3599], ["Si", 0.5, 1.0, 0.3599], ["Si", 0.6667, 0.3333, 0.3599], ["Si", 0.8333, 0.6667, 0.3599], ["Si", 0.8333, 0.1667, 0.3599], ["C", 0.1667, 0.6667, 0.3468], ["C", 0.3333, 0.0, 0.3468], ["C", 0.1667, 0.1667, 0.3468], ["C", 0.3333, 0.5, 0.3468], ["C", 0.5, 0.8333, 0.3468], ["C", 0.5, 0.3333, 0.3468], ["C", 0.6667, 0.6667, 0.3468], ["C", 0.8333, 0.0, 0.3468], ["C", 0.6667, 0.1667, 0.3468], ["C", 0.8333, 0.5, 0.3468], ["C", 0.0, 0.8333, 0.3468], ["C", 0.0, 0.3333, 0.3468], ["H", 0.1667, 0.6667, 0.3246], ["H", 0.3333, 0.0, 0.3246], ["H", 0.1667, 0.1667, 0.3246], ["H", 0.3333, 0.5, 0.3246], ["H", 0.5, 0.8333, 0.3246], ["H", 0.5, 0.3333, 0.3246], ["H", 0.6667, 0.6667, 0.3246], ["H", 0.8333, 0.0, 0.3246], ["H", 0.6667, 0.1667, 0.3246], ["H", 0.8333, 0.5, 0.3246], ["H", 0.0, 0.8333, 0.3246], ["H", 0.0, 0.3333, 0.3246], ["Si", 0.9944, 0.4983, 0.9993], ["Si", 0.1669, 0.8334, 0.0085], ["Si", 0.9981, 0.006, 0.9991], ["Si", 0.1649, 0.3354, 0.998], ["Si", 0.3357, 0.6672, 0.9991], ["Si", 0.3244, 0.1577, 0.9994], ["Si", 0.4982, 0.5002, 0.0003], ["Si", 0.6681, 0.8374, 0.9992], ["Si", 0.4999, 0.9988, 0.9985], ["Si", 0.6645, 0.3331, 0.9995], ["Si", 0.8347, 0.6691, 0.9994], ["Si", 0.8317, 0.1695, 0.0], ["C", 0.1654, 0.6647, 0.0125], ["C", 0.3348, 0.999, 0.0138], ["C", 0.165, 0.1691, 0.0125], ["C", 0.3312, 0.4997, 0.0128], ["C", 0.4994, 0.8339, 0.0126], ["C", 0.4953, 0.3295, 0.0118], ["C", 0.6676, 0.6684, 0.0125], ["C", 0.8327, 0.0027, 0.013], ["C", 0.6642, 0.1668, 0.0128], ["C", 0.8309, 0.5007, 0.0129], ["C", 0.0004, 0.8377, 0.0128], ["C", 0.9997, 0.3352, 0.0126], ["Si", 0.1667, 0.6654, 0.0529], ["Si", 0.3347, 0.0005, 0.0532], ["Si", 0.1663, 0.1681, 0.0517], ["Si", 0.3329, 0.4996, 0.0518], ["Si", 0.5004, 0.8334, 0.0517], ["Si", 0.4988, 0.3326, 0.0516], ["Si", 0.6665, 0.6666, 0.0518], ["Si", 0.8332, 0.0009, 0.052], ["Si", 0.6664, 0.1663, 0.0519], ["Si", 0.832, 0.4992, 0.0519], ["Si", 0.9994, 0.8344, 0.053], ["Si", 0.9998, 0.3333, 0.0518], ["C", 0.1667, 0.5, 0.0652], ["C", 0.3333, 0.8333, 0.0652], ["C", 0.1667, 1.0, 0.0652], ["C", 0.3333, 0.3333, 0.0652], ["C", 0.5, 0.6667, 0.0652], ["C", 0.5, 0.1667, 0.0652], ["C", 0.6667, 0.5, 0.0652], ["C", 0.8333, 0.8333, 0.0652], ["C", 0.6667, 1.0, 0.0652], ["C", 0.8333, 0.3333, 0.0652], ["C", 0.0, 0.6667, 0.0652], ["C", 0.0, 0.1667, 0.0652], ["Si", 0.1667, 0.5, 0.1046], ["Si", 0.3333, 0.8333, 0.1046], ["Si", 0.1667, 1.0, 0.1046], ["Si", 0.3333, 0.3333, 0.1046], ["Si", 0.5, 0.6667, 0.1046], ["Si", 0.5, 0.1667, 0.1046], ["Si", 0.6667, 0.5, 0.1046], ["Si", 0.8333, 0.8333, 0.1046], ["Si", 0.6667, 1.0, 0.1046], ["Si", 0.8333, 0.3333, 0.1046], ["Si", 0.0, 0.6667, 0.1046], ["Si", 0.0, 0.1667, 0.1046], ["C", 0.1667, 0.6667, 0.1177], ["C", 0.3333, 0.0, 0.1177], ["C", 0.1667, 0.1667, 0.1177], ["C", 0.3333, 0.5, 0.1177], ["C", 0.5, 0.8333, 0.1177], ["C", 0.5, 0.3333, 0.1177], ["C", 0.6667, 0.6667, 0.1177], ["C", 0.8333, 0.0, 0.1177], ["C", 0.6667, 0.1667, 0.1177], ["C", 0.8333, 0.5, 0.1177], ["C", 0.0, 0.8333, 0.1177], ["C", 0.0, 0.3333, 0.1177], ["Si", 0.1667, 0.6667, 0.1569], ["Si", 0.3333, 0.0, 0.1569], ["Si", 0.1667, 0.1667, 0.1569], ["Si", 0.3333, 0.5, 0.1569], ["Si", 0.5, 0.8333, 0.1569], ["Si", 0.5, 0.3333, 0.1569], ["Si", 0.6667, 0.6667, 0.1569], ["Si", 0.8333, 0.0, 0.1569], ["Si", 0.6667, 0.1667, 0.1569], ["Si", 0.8333, 0.5, 0.1569], ["Si", 0.0, 0.8333, 0.1569], ["Si", 0.0, 0.3333, 0.1569], ["C", 1.0, 0.5, 0.1698], ["C", 0.1667, 0.8333, 0.1698], ["C", 0.0, 0.0, 0.1698], ["C", 0.1667, 0.3333, 0.1698], ["C", 0.3333, 0.6667, 0.1698], ["C", 0.3333, 0.1667, 0.1698], ["C", 0.5, 0.5, 0.1698], ["C", 0.6667, 0.8333, 0.1698], ["C", 0.5, 1.0, 0.1698], ["C", 0.6667, 0.3333, 0.1698], ["C", 0.8333, 0.6667, 0.1698], ["C", 0.8333, 0.1667, 0.1698], ["Si", 1.0, 0.5, 0.2091], ["Si", 0.1667, 0.8333, 0.2091], ["Si", 0.0, 0.0, 0.2091], ["Si", 0.1667, 0.3333, 0.2091], ["Si", 0.3333, 0.6667, 0.2091], ["Si", 0.3333, 0.1667, 0.2091], ["Si", 0.5, 0.5, 0.2091], ["Si", 0.6667, 0.8333, 0.2091], ["Si", 0.5, 1.0, 0.2091], ["Si", 0.6667, 0.3333, 0.2091], ["Si", 0.8333, 0.6667, 0.2091], ["Si", 0.8333, 0.1667, 0.2091], ["C", 0.1667, 0.6667, 0.2222], ["C", 0.3333, 0.0, 0.2222], ["C", 0.1667, 0.1667, 0.2222], ["C", 0.3333, 0.5, 0.2222], ["C", 0.5, 0.8333, 0.2222], ["C", 0.5, 0.3333, 0.2222], ["C", 0.6667, 0.6667, 0.2222], ["C", 0.8333, 0.0, 0.2222], ["C", 0.6667, 0.1667, 0.2222], ["C", 0.8333, 0.5, 0.2222], ["C", 0.0, 0.8333, 0.2222], ["C", 0.0, 0.3333, 0.2222], ["H", 0.1667, 0.6667, 0.2445], ["H", 0.3333, 0.0, 0.2445], ["H", 0.1667, 0.1667, 0.2445], ["H", 0.3333, 0.5, 0.2445], ["H", 0.5, 0.8333, 0.2445], ["H", 0.5, 0.3333, 0.2445], ["H", 0.6667, 0.6667, 0.2445], ["H", 0.8333, 0.0, 0.2445], ["H", 0.6667, 0.1667, 0.2445], ["H", 0.8333, 0.5, 0.2445], ["H", 0.0, 0.8333, 0.2445], ["H", 0.0, 0.3333, 0.2445], ["Lu", 0.1581, 0.5287, 0.9351], ["Ba", 0.9027, 0.3926, 0.8723], ["O", 0.9595, 0.389, 0.8085], ["Ba", 0.3858, 0.2995, 0.933], ["O", 0.9922, 0.9894, 0.6052], ["O", 0.4951, 0.5031, 0.9665], ["O", 0.1567, 0.3357, 0.9635], ["Ba", 0.7974, 0.7466, 0.7524], ["O", 0.0374, 0.2048, 0.7849], ["O", 0.6744, 0.3323, 0.9084], ["Lu", 0.1908, 0.5001, 0.6284], ["O", 0.4309, 0.8342, 0.8467], ["O", 0.3545, 0.654, 0.6576], ["O", 0.6699, 0.8442, 0.9658], ["O", 0.3751, 0.3025, 0.875], ["O", 0.6465, 0.3262, 0.6036], ["O", 0.3367, 0.6685, 0.6019], ["Lu", 0.5964, 0.4679, 0.8814], ["O", 0.6976, 0.4511, 0.8455], ["Lu", 0.1758, 0.0243, 0.6291], ["Ba", 0.9936, 0.2061, 0.733], ["Ba", 0.4983, 0.2415, 0.8242], ["O", 0.8388, 0.6443, 0.6007], ["O", 0.0457, 0.9421, 0.7444], ["O", 0.2427, 0.6757, 0.719], ["Lu", 0.0088, 0.9182, 0.6945], ["O", 0.0897, 0.3452, 0.9071], ["Lu", 0.5705, 0.1085, 0.7561], ["Lu", 0.288, 0.5091, 0.6927], ["O", 0.2201, 0.4529, 0.8472], ["Ba", 0.9355, 0.1623, 0.648], ["Ba", 0.7825, 0.9232, 0.877], ["O", 0.809, 0.1733, 0.6046], ["O", 0.782, 0.3064, 0.656], ["O", 0.8304, 0.1775, 0.966], ["Lu", 0.4166, 0.7347, 0.7463], ["Ba", 0.8485, 0.4472, 0.702], ["O", 0.4188, 0.1513, 0.6534], ["O", 0.662, 0.4758, 0.7766], ["O", 0.2736, 0.3391, 0.7235], ["O", 0.5213, 0.6642, 0.7152], ["O", 0.3331, 0.6608, 0.9654], ["Lu", 0.6212, 0.5716, 0.6866], ["Lu", 0.5202, 0.7967, 0.6287], ["O", 0.6728, 0.603, 0.9177], ["O", 0.3478, 0.3511, 0.7956], ["Lu", 0.6, 0.1395, 0.6346], ["O", 0.0233, 0.506, 0.6038], ["O", 0.3656, 0.6355, 0.9111], ["Lu", 0.9745, 0.1547, 0.936], ["Lu", 0.5377, 0.6765, 0.9404], ["O", 0.7758, 0.0909, 0.9116], ["Lu", 0.4564, 0.3723, 0.7525], ["O", 0.4971, 0.0046, 0.9648], ["O", 0.7926, 0.2889, 0.748], ["O", 0.361, 0.8829, 0.769], ["Lu", 0.148, 0.2516, 0.8744], ["Lu", 0.376, 0.6433, 0.8682], ["Lu", 0.4815, 0.369, 0.6302], ["O", 0.669, 0.3352, 0.9652], ["Ba", 0.2694, 0.8332, 0.6663], ["O", 0.5004, 0.5218, 0.6023], ["Lu", 0.854, 0.1449, 0.8097], ["O", 0.9521, 0.1511, 0.8482], ["O", 0.0128, 0.8291, 0.6543], ["O", 0.86, 0.6856, 0.9662], ["O", 0.6908, 0.8294, 0.6023], ["Lu", 0.4965, 0.8726, 0.8066], ["Lu", 0.8511, 0.4507, 0.7787], ["O", 0.0096, 0.5899, 0.9128], ["O", 0.9859, 0.6445, 0.7589], ["O", 0.2993, 0.1167, 0.9667], ["O", 0.5608, 0.3756, 0.7123], ["Lu", 0.6407, 0.8869, 0.6938], ["O", 0.9946, 0.0096, 0.9654], ["O", 0.0915, 0.4193, 0.6703], ["O", 0.5014, 0.9743, 0.6037], ["O", 0.5892, 0.9439, 0.7339], ["O", 0.1778, 0.8546, 0.605], ["O", 0.2339, 0.9646, 0.705], ["O", 0.8366, 0.6922, 0.7048], ["Lu", 0.1764, 0.825, 0.7416], ["O", 0.4066, 0.1646, 0.7602], ["O", 0.7106, 0.9007, 0.8069], ["O", 0.702, 0.5302, 0.649], ["Ba", 0.1675, 0.0716, 0.7879], ["O", 0.1661, 0.3273, 0.6046], ["Lu", 0.3426, 0.2099, 0.6916], ["Lu", 0.811, 0.5171, 0.9371], ["Ba", 0.6012, 0.6126, 0.8142], ["O", 0.6647, 0.7661, 0.6599], ["O", 0.994, 0.5057, 0.9656], ["Lu", 0.1954, 0.4279, 0.804], ["O", 0.0549, 0.0632, 0.9036], ["O", 0.6259, 0.1127, 0.7992], ["O", 0.8626, 0.0043, 0.6986], ["O", 0.3393, 0.185, 0.6024], ["O", 0.3869, 0.6426, 0.788], ["O", 0.5695, 0.9659, 0.6605], ["O", 0.1407, 0.1152, 0.6687], ["Ba", 0.0933, 0.8842, 0.9364], ["Lu", 0.819, 0.7708, 0.6306], ["O", 0.4025, 0.416, 0.6681], ["Lu", 0.8353, 0.4698, 0.626], ["Lu", 0.6613, 0.1558, 0.9388], ["O", 0.5694, 0.6431, 0.864]]}, "definitions": "The barrier for holes is the channel's valence edge less the insulator's, and that for electrons is the insulator's conduction edge less the channel's. By our own rule, the glass's valence edge passes over one filled level for every 20 anions, which in oxides usually puts it 0.2 to 0.7 eV under the highest, and with nitrogen can put it further. Its conduction edge passes over up to as many empty levels that are spread over fewer than ten atoms.", "run_times": ["r²SCAN and HSE06 on the channel's crystal (8 atoms): 8 s on 16 vCPUs (Intel Xeon).", "melt, quench and vibrations of the glass with PET-MAD, 6 runs (94 atoms): 1,354 to 1,436 s each on 4 vCPUs (AMD EPYC).", "r²SCAN relaxation of the glass in the DFT code, 6 runs (94 atoms): 343 to 1,235 s each on 16 vCPUs (AMD EPYC, Intel Xeon).", "levels of the glass in the DFT code, once with HSE06 and twice with dielectric-dependent PBE0, 6 runs (94 atoms): 731 to 1,010 s each on 16 vCPUs (Intel Xeon).", "melt and quench of the insulator on the channel with PET-MAD, 10 runs (274 atoms): 994 to 2,173 s each on 16 vCPUs (AMD EPYC).", "r²SCAN relaxation of the stack in the DFT code, 10 runs (370 atoms): 342 to 530 s each on 16 vCPUs (AMD EPYC, Intel Xeon)."]}